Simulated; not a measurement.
{"formula": "Sr2FeWO6", "space_group": "P2_1/c", "property": "a calculation that gave no result", "of": {"calculation": "magnetocrystalline anisotropy", "settings": {"functional": "r2SCAN", "self-consistent": false}}, "method": {"name": "magnetocrystalline anisotropy, for the crystal as relaxed in r²SCAN+U (U = 2.5 eV on Fe and 3 eV on W)", "program": "dft"}, "notes": ["The remaining notes are on the crystal's structure and ground state.", "In our tests on oxides, the gap in r²SCAN with a U missed measured ones by 0.5 eV on average, and was about as often too wide as too narrow.", "r²SCAN+U can choose the wrong magnetic order, or give one to a crystal that really has none."], "caution": "The crystal's structure or ground state is in some doubt; see the notes after the results.", "structure": {"cell": {"a": 5.695, "b": 5.674, "c": 9.721, "beta": 126.11}, "sites": [["Sr", "4e", 0.2533, 0.0246, 0.7488], ["Fe", "2a", 0, 0, 0], ["W", "2d", 0.5, 0, 0.5], ["O", "4e", 0.1982, 0.0058, 0.2584], ["O", "4e", 0.2718, 0.7102, 0.0318], ["O", "4e", 0.3219, 0.2367, 0.0298]], "relaxed_in": "r²SCAN+U (U = 2.5 eV on Fe and 3 eV on W)", "starting_structure": "a measured one from the Crystallography Open Database"}, "ground_state": {"method": "r²SCAN+U", "program": "dft", "energy_above_hull_meV_per_atom": 0, "magnetic_order": "antiferromagnetic"}, "notes_on_the_results": {"notes": ["The anisotropy is not settled, since the spins' response to spin–orbit coupling comes out unstable. An unstable response may be the method's fault, or the calculated collinear order may be no minimum.", "The remaining notes are on the crystal's structure and ground state.", "The lowest calculated mixture of competing phases rests on the fitted energy of Fe, with which that metal's compounds are usually off by 0.1 eV for each of its atoms, and seldom by over 0.3. Alloys and other metal-rich compounds of Fe are left out in r²SCAN+U, and one of them might lower the mixture."]}, "run_times": {"this_calculation": ["r²SCAN single point with force-theorem magnetic anisotropy, stopped by an error, 3 runs (40 atoms, 16 k-points, spin-polarised): 69 s to 2.2 min each on 16 vCPUs (AMD EPYC), summing to 4.5 min."]}}